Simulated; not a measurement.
{"formula": "Hf2Zr8Ti", "space_group": "C2/m", "property": "altermagnetism and spin splitting", "method": {"name": "r²SCAN", "program": "dft", "known_error": "Its classing of a given order agreed with a second analysis for all 137 antiferromagnets in our tests, so it is as sure as the calculated order and structure."}, "notes": ["These values belong to the calculated collinear order, which may well not be the real one, and another order would have others.", "The values leave out spin–orbit coupling.", "The remaining notes are on the crystal's structure and ground state.", "r²SCAN can give a metal moments that are too large, or that the real one lacks, and can choose the wrong order."], "structure": {"cell": {"a": 17.146, "b": 5.057, "c": 5.776, "beta": 86.46}, "sites": [["Hf", "4i", 0.4553, 0, 0.2706], ["Zr", "4i", 0.0771, 0, 0.3998], ["Zr", "4i", 0.1632, 0, 0.8634], ["Zr", "4i", 0.2613, 0, 0.3349], ["Zr", "4i", 0.3525, 0, 0.81], ["Ti", "2a", 0, 0, 0]], "relaxed_in": "r²SCAN", "starting_structure": "a calculated one from the Alexandria database"}, "values": {"is_altermagnet": false, "largest_spin_moment_within_a_sphere_μB": 1.42}, "ground_state": {"method": "r²SCAN", "program": "dft", "energy_above_hull_meV_per_atom": 96, "magnetic_order": "antiferromagnetic"}, "notes_on_the_results": {"notes": ["In the calculated order, spins are parallel out to 7.68 Å, and opposed in all of the Ti–Ti pairs at 8.94 Å and in none at 10.11 Å. The real crystal's pattern can be another.", "It isn't an altermagnet, since a translation takes one spin's atoms to the other's, which makes the two spins' bands the same at every k-point. None of the orders that were searched is one."]}}